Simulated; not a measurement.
{"formula": "BiScRuO6", "space_group": "P-31c", "property": "magnetic ordering temperature, exchange couplings and magnons", "method": {"name": "r²SCAN linear response, with a classical Monte Carlo", "program": "The DFT code and UppASD 6.0.2"}, "notes": ["These values belong to the calculated collinear order, which may well not be the real one, and another order would have others.", "The spins are turned slightly, with all the electrons free to relax, and the energy is mapped on E = −Σ J e·e over pairs of unit vectors, so a positive J favours parallel spins.", "The Curie–Weiss temperature is much rougher than an ordering temperature, and can have the wrong sign where couplings compete.", "A coupling's neighbours are the number of such pairs that an atom of its first site has, on average.", "The values leave out spin–orbit coupling.", "The remaining notes are on the crystal's structure and ground state.", "Without a U, r²SCAN can turn an insulating oxide or halide with moments into a metal.", "The magnetic orders were compared without spin–orbit coupling, which is strong on Ru, and can change which is lowest.", "r²SCAN can give a metal moments that are too large, or that the real one lacks, and can choose the wrong order."], "caution": "Some of these results are doubtful; see the notes after them.", "structure": {"cell": {"a": 5.252, "c": 9.449}, "sites": [["Bi", "2b", 0, 0, 0], ["Sc", "2c", "1/3", "2/3", 0.25], ["Ru", "2d", "2/3", "1/3", 0.25], ["O", "12i", 0.0206, 0.3683, 0.635]], "relaxed_in": "r²SCAN", "starting_structure": "a calculated one from the Alexandria database"}, "values": {"curie_temperature_K": 191, "mean_field_temperature_K": 221, "curie_weiss_temperature_K": 221, "model_keeps_the_order": true, "magnon_bandwidth_meV": 76, "spin_wave_stiffness_meV_Å2": 386, "exchange_stiffness_pJ_per_m": 3.0, "mean_spins_with_what_they_induce_μB": {"Ru": 2.15}, "chief_couplings": [{"pair": "Ru–Ru", "distance_Å": 5.25, "neighbours": 6, "J_meV": 2.41}, {"pair": "Ru–Ru", "distance_Å": 5.61, "neighbours": 6, "J_meV": 3.03}, {"pair": "Ru–Ru", "distance_Å": 7.69, "neighbours": 6, "J_meV": 3.55}, {"pair": "Ru–Ru", "distance_Å": 9.31, "neighbours": 6, "J_meV": 0.22}, {"pair": "Ru–Ru", "distance_Å": 9.31, "neighbours": 6, "J_meV": 0.11}, {"pair": "Ru–Ru", "distance_Å": 10.5, "neighbours": 6, "J_meV": -0.26}, {"pair": "Ru–Ru", "distance_Å": 10.81, "neighbours": 6, "J_meV": 0.44}, {"pair": "Ru–Ru", "distance_Å": 10.81, "neighbours": 6, "J_meV": -0.02}, {"pair": "Ru–Ru", "distance_Å": 11.91, "neighbours": 6, "J_meV": -0.33}, {"pair": "Ru–Ru", "distance_Å": 11.91, "neighbours": 6, "J_meV": -0.08}]}, "ground_state": {"method": "r²SCAN", "program": "dft", "energy_above_hull_meV_per_atom": 46, "magnetic_order": "ferromagnetic"}, "notes_on_the_results": {"notes": ["An oxide or a halide without a gap is often a false metal, whose couplings can be far from the real crystal's.", "In this calculation it is a metal.", "All of one atom's couplings add up to: Ru +57.1 meV. The model fades them out between 12 and 24 Å, and each sum is of the faded ones, though the chief couplings are given whole.", "In the model this order is stable against every small turn, so no spiral, canting or other order lies lower.", "The magnons are from linear spin-wave theory without anisotropy. Their stiffness is the geometric mean of three principal values that run from 350 to 470 meV Å². The higher magnons would be broadened by the electrons' spin flips.", "The response is on a k-mesh of 600 points, with a smearing of 0.1 eV.", "A metal's distant couplings converge slowly. In our test on 142 metals of up to 16 atoms, by the force theorem, a k-mesh 1.5 times as fine, with the couplings faded out by 36 Å, changed the mean-field temperature by a median 1%. It changed those stiffnesses and magnon speeds that we would give as values by a median 3%, and one in ten by over 14%, and it reversed the order's stability against small turns in 9 of the metals."]}, "run_times": {"this_property": ["r²SCAN single point (18 atoms, 75 k-points, spin-polarised, light settings): 13 s on 4 vCPUs (AMD EPYC).", "r²SCAN single point with exchange couplings (18 atoms, 600 k-points, spin-polarised): 21 min on 8 vCPUs (Intel Xeon).", "UppASD, classical Heisenberg Monte Carlo temperature scan with the model's ground state and spin waves (2 spins and 496 couplings per cell, supercells of some thousands of spins): 4.1 min on 2 vCPUs (AMD EPYC).", "Together these used 3.0 vCPU-hours."]}}